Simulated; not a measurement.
{"formula": "Ba3CoMn2O9", "space_group": "C2/m", "property": "altermagnetism and spin splitting", "method": {"name": "r²SCAN+U (U = 2.3 eV on Co and 1.7 eV on Mn)", "program": "dft", "known_error": "Its classing of a given order agreed with a second analysis for all 137 antiferromagnets in our tests, so it is as sure as the calculated order and structure."}, "notes": ["The remaining notes are on the crystal's structure and ground state.", "In our tests on oxides, the gap in r²SCAN with a U missed measured ones by 0.5 eV on average, and was about as often too wide as too narrow.", "r²SCAN+U can choose the wrong magnetic order, or give one to a crystal that really has none.", "With a U, an order of the d orbitals can distort a crystal far more than it really does."], "values": {"is_altermagnet": false, "largest_spin_moment_within_a_sphere_μB": 2.56}, "structure": {"cell": {"a": 9.809, "b": 5.651, "c": 7.68, "beta": 114.92}, "sites": [["Ba", "2a", 0, 0, 0], ["Ba", "4i", 0.2188, 0, 0.6539], ["Co", "2d", 0, 0.5, 0.5], ["Mn", "4i", 0.38, 0, 0.1443], ["O", "2b", 0, 0.5, 0], ["O", "4e", 0.25, 0.25, 0], ["O", "4i", 0.2937, 0, 0.3241], ["O", "8j", 0.0142, 0.2816, 0.3272]], "relaxed_in": "r²SCAN+U (U = 2.3 eV on Co and 1.7 eV on Mn)", "starting_structure": "a guess, made by putting other elements into another crystal's structure, and relaxing or resizing it with learned potentials"}, "ground_state": {"method": "r²SCAN+U", "program": "dft", "energy_above_hull_meV_per_atom": 0, "magnetic_order": "antiferromagnetic"}, "notes_on_the_results": {"notes": ["In the calculated order, spins are opposed in all of the Co–Mn pairs at 2.48 Å. The real crystal's pattern can be another.", "It isn't an altermagnet, since a translation takes one spin's atoms to the other's, which makes the two spins' bands the same at every k-point. None of the orders that were searched is one.", "The remaining notes are on the crystal's structure and ground state.", "The crystal's structure is within 0.1 Å of space group R-3m.", "The crystal's relaxation began in space group R-3m with 15 atoms in the primitive cell, and didn't keep that symmetry."]}}